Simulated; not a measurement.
{"formula": "MnAl2I2Br6", "space_group": "C2/m", "property": "band gap", "method": {"name": "HSE06, without phonons or spin–orbit coupling, but for the values that name the coupling", "program": "dft"}, "notes": ["Whether the gap is direct is judged in the zone of the magnetic cell, which is twice as large as the crystal's primitive cell and folds its bands.", "Excitations within a partly filled d shell can absorb light far below this gap.", "That is with the moments along c, and is only an estimate, since a magnet's band edges may be other states in the two methods.", "The remaining notes are on the crystal's structure and ground state.", "r²SCAN+U+rVV10 can choose the wrong magnetic order, or give one to a crystal that really has none."], "caution": "The crystal's structure or ground state is in some doubt; see the notes after the results.", "values": {"band_gap_eV": 4.42, "gap_type": "indirect, but nearly direct", "least_direct_gap_eV": 4.44, "band_gap_with_spin_orbit_eV": 4.27, "sizes_of_the_largest_moments_within_atomic_spheres_μB": {"Mn": 4.56}}, "structure": {"cell": {"a": 13.672, "b": 8.251, "c": 6.596, "beta": 92.17}, "sites": [["Mn", "2a", 0, 0, 0], ["Al", "4i", 0.1744, 0, 0.637], ["I", "4i", 0.1811, 0, 0.2523], ["Br", "4i", 0.3324, 0, 0.7545], ["Br", "8j", 0.0833, 0.2193, 0.7567]], "relaxed_in": "r²SCAN+U+rVV10 (U = 1.7 eV on Mn)", "starting_structure": "a calculated one from the Open Quantum Materials Database"}, "ground_state": {"method": "r²SCAN+U+rVV10", "program": "dft", "energy_above_hull_meV_per_atom": 21, "band_gap_eV": 3.78, "band_gap_with_spin_orbit_eV": 3.62, "magnetic_order": "antiferromagnetic"}, "notes_on_the_results": {"notes": ["The gap with spin–orbit coupling is HSE06's, less the 0.15 eV that the coupling takes from the gap in r²SCAN+U+rVV10 on this structure.", "The remaining notes are on the crystal's structure and ground state.", "The crystal's relaxation moved far from the starting structure."], "on_the_method": {"known_error": "We have no test on such salts of divalent manganese, and in our tests on ten ionic halides without moments, to which it gave 4 to 6 eV, HSE06 was 1.1 to 2.6 eV narrower than the measured band gap."}}, "run_times": {"this_property": ["HSE06 single point with band energies (22 atoms, 12 k-points, bands at 5 k-points, spin-polarised): 59 s on 32 vCPUs (Intel Xeon)."]}}